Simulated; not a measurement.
{"formula": "Mn3Al2Ge", "space_group": "Cmmm", "property": "Bader charges", "method": {"name": "r²SCAN, with Bader's analysis of the density", "program": "our DFT code", "known_error": "In our tests on over 100 crystals, our DFT code's and VASP's mean charges of an element differed by 0.01 e in the median, and by about 0.3 e at most, in perchlorates, where our DFT code's match a calculation with all the electrons."}, "notes": ["Sites are numbered by element in the order of the structure's list, and are given only where an element's atoms differ by 0.05 e or more.", "A Bader charge is not an oxidation state: in a salt it's usually smaller, and in an alloy it also counts how the atoms share the space.", "Our own script averages the atoms' charges, and gives any maximum of the density on a bond between two like atoms of a non-metal or metalloid to those atoms.", "Electrons between the atoms, as in an electride, count as an atom's unless the density has a maximum there.", "The remaining notes are on the crystal's structure and ground state.", "r²SCAN can give a metal moments that are too large, or that the real one lacks, and can choose the wrong order.", "r²SCAN's large moments on Mn made several metals' volumes over 5% too large in our tests."], "caution": "The crystal's structure or ground state is in some doubt; see the notes after the results.", "values": {"mean_charges_e": {"Mn": -0.11, "Al": 0.74, "Ge": -1.16}, "charges_of_unlike_sites_e": {"Mn1": 0.04, "Mn2": -0.18}, "mean_basin_volumes_Å3": {"Mn": 14.0, "Al": 11.0, "Ge": 19.4}}, "structure": {"cell": {"a": 3.901, "b": 11.731, "c": 3.64}, "sites": [["Mn", "2a", 0, 0, 0], ["Mn", "4i", 0, 0.3339, 0], ["Al", "4j", 0, 0.1689, 0.5], ["Ge", "2c", 0.5, 0, 0.5]], "relaxed_in": "r²SCAN", "starting_structure": "a calculated one from the Alexandria database"}, "ground_state": {"method": "r²SCAN", "program": "our DFT code", "energy_above_hull_meV_per_atom": 20, "magnetic_order": "antiferromagnetic"}, "notes_on_the_results": {"notes": ["The remaining notes are on the crystal's structure and ground state.", "The crystal's relaxation moved far from the starting structure."]}, "run_times": {"this_property": ["Our DFT code, r²SCAN single point with Bader charges (12 atoms, 540 k-points, spin-polarised): 22 s on 16 vCPUs (AMD EPYC)."]}}